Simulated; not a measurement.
{"formula": "Pd8In2Te", "space_group": "P4/mmm", "property": "Bader charges", "method": {"name": "r²SCAN, with Bader's analysis of the density", "program": "our DFT code", "known_error": "In our tests on over 100 crystals, our DFT code's and VASP's mean charges of an element differed by 0.01 e in the median, and by about 0.3 e at most, in perchlorates, where our DFT code's match a calculation with all the electrons."}, "notes": ["Sites are numbered by element in the order of the structure's list, and are given only where an element's atoms differ by 0.05 e or more.", "A Bader charge is not an oxidation state: in a salt it's usually smaller, and in an alloy it also counts how the atoms share the space.", "Our own script averages the atoms' charges, and gives any maximum of the density on a bond between two like atoms of a non-metal or metalloid to those atoms.", "Electrons between the atoms, as in an electride, count as an atom's unless the density has a maximum there.", "The values leave out spin–orbit coupling."], "structure": {"cell": {"a": 4.056, "c": 11.309}, "sites": [["Pd", "2e", 0, 0.5, 0.5], ["Pd", "2g", 0, 0, 0.3267], ["Pd", "4i", 0, 0.5, 0.1535], ["In", "2h", 0.5, 0.5, 0.3293], ["Te", "1a", 0, 0, 0]], "relaxed_in": "r²SCAN", "starting_structure": "a calculated one, made by putting other elements into a structure from the Materials Project or the Crystallography Open Database and relaxing it with the learned potential PET-OMat"}, "values": {"mean_charges_e": {"Pd": -0.25, "In": 0.85, "Te": 0.3}, "charges_of_unlike_sites_e": {"Pd1": -0.31, "Pd2": -0.28, "Pd3": -0.2}, "mean_basin_volumes_Å3": {"Pd": 17.0, "In": 14.7, "Te": 20.4}}, "ground_state": {"method": "r²SCAN", "program": "our DFT code", "energy_above_hull_meV_per_atom": 0, "magnetic_order": "none"}, "run_times": {"this_property": ["Our DFT code, r²SCAN single point with Bader charges (11 atoms, 432 k-points): 25 s on 4 vCPUs (AMD EPYC)."]}}